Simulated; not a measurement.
{"material": "Mg₂La on AlN(10-10)", "family": "contacts to nitride semiconductors", "design": {"semiconductor": "AlN", "face": "(10-10)", "contact": "Mg2La"}, "name": "Mg₂La on AlN(10-10)", "semiconductor": "AlN", "semiconductor_face": "(10-10)", "contact": "Mg2La", "contact_structure": "relaxed from COD 2206344", "contact_space_group": "Fd-3m", "spin": "none, so any magnetic order is left out", "terminating_element": null, "segregated_element": null, "method": "Periodic cells of alternating semiconductor and contact, each with two interfaces and its own orientation of the contact, which takes the strain. The learned potential PET-MAD chose each cell's endings and arrangement. Our DFT code then relaxed all but the semiconductor's middle in r²SCAN (PAW, 480 eV). A barrier joins r²SCAN's Fermi level to the bulk's HSE06 band edges through the electrostatic potential in that middle, with spin–orbit coupling in the valence edge. It and the interface energy are means of the cell's two interfaces. The interface energy is against the bulk semiconductor and the strained contact, whose strain energy is the learned potential's, at the chemical potentials given, which are in the middle of any range that is left free, and against the pure element for any added atoms. That with no reservoir has each cell at the potentials that favour it least, of those that the two crystals allow. A relaxation has settled once its forces are under 0.12 eV/Å and the next step promises under 0.03 eV, or once they are under 0.35 eV/Å and two steps have gained under 0.03 eV.", "check_against_measurements": {"summary": "This method failed its comparison with measurements on such contacts. Against published electron barriers of 13 contacts on GaN and AlN, it was 1.16 eV off (root mean square), though studies of n-type and p-type layers differ by more than that among themselves. Within one study, the difference between two contacts was 1.00 eV off, which is worse than the 0.42 eV of predicting none. AlGaN₂, BN, most compounds and interface energies are unchecked. That comparison came before the search was made to favour stoichiometric faces, and a rerun of most of its cases was still worse than predicting none. The calculated gaps of GaN and AlN are 3.15 and 5.61 eV, against a measured 3.43 (Liu et al., MRS Proceedings) and 6.02 (Physical Review B 82, 075208, 2010). So these values are this method's, and aren't known to be a real contact's.", "properties": {}}, "notes": ["with one cell, the barrier is that of the arrangement found, and another search could give a different one", "every interface is clean and at 0 K; the search lets the outer 3 to 4 Å of each crystal mix, which for a reactive metal can take up most or all of the contact, as that may be only 11 Å thick", "the search is short and can miss the lowest arrangement, and the barriers have no image lowering or band bending", "the k-mesh is shifted to leave out the zone's centre, so states at a band's very edge aren't sampled; a negative barrier means that the Fermi level lies in the band, and its size is rough", "VASP supplied the band edges' small steps from the k-mesh to the true extrema, and the spin–orbit shift", "in choosing the cells, any more or less N than a stoichiometric face has was priced at whichever end of the semiconductor's range of chemical potentials favours it least"], "electron_barrier_eV": 2.17, "hole_barrier_eV": 3.43, "hse06_band_gap_eV": 5.61, "interface_energy_J_per_m2": 1.44, "interface_energy_with_no_reservoir_J_per_m2": 1.49, "values_are": "means over the cells", "cells_without_a_result": 0, "barrier_standard_error_eV": 0.27, "barrier_standard_error_is": "from the 0.27 eV by which such a contact's cells usually scatter", "chemical_potentials_against_the_elements_eV": {"Al": -1.63, "N": -1.63, "Mg": -0.12, "La": -0.23}, "cells": [{"contact_face": "(311)", "contact_strains_percent": [-0.1, -3.5], "area_angstrom2": 61.8, "formula": "Al72La10Mg23N72", "electron_barrier_eV": 2.17, "hole_barrier_eV": 3.43, "interface_energy_J_per_m2": 1.44, "k_mesh": [4, 4, 1], "largest_force_eV_per_angstrom": 0.089, "relaxation_settled": true, "thickest_mixed_layer_angstrom": 0.0, "contact_atoms": 33, "contact_atoms_over_3.6_angstrom_from_the_semiconductors": 19, "structure_from_the_learned_potential": {"lattice_angstrom": [[-6.212, 0.0, 0.0], [-3.106, -9.947, 0.0], [-1.558, 4.36, 38.848]], "species": ["Mg", "Mg", "Mg", "Mg", "La", "La", "Mg", "Mg", "Al", "Al", "N", "N", "Al", "Al", "N", "N", "N", "N", "Al", "N", "N", "Al", "Al", "Al", "N", "Al", "Al", "N", "Al", "Al", "N", "N", "N", "N", "N", "N", "Al", "Al", "Al", "Al", "Al", "N", "Al", "N", "Al", "N", "Al", "N", "Al", "N", "Al", "N", "Al", "N", "Al", "N", "Al", "N", "Al", "N", "Al", "N", "Al", "N", "Al", "N", "Al", "N", "Al", "N", "Al", "N", "Al", "N", "Al", "N", "Al", "N", "Al", "N", "Al", "N", "Al", "N", "Al", "N", "Al", "N", "Al", "N", "Al", "N", "Al", "N", "Al", "N", "Al", "N", "Al", "N", "Al", "N", "Al", "N", "Al", "N", "Al", "N", "Al", "N", "Al", "N", "Al", "N", "Al", "N", "Al", "N", "Al", "N", "Al", "Al", "Al", "Al", "N", "N", "N", "N", "N", "N", "N", "Al", "Al", "Al", "Al", "N", "Al", "Al", "Al", "N", "N", "N", "Al", "N", "N", "N", "Al", "Al", "Al", "N", "Al", "N", "Mg", "Mg", "La", "La", "Mg", "Mg", "Mg", "Mg", "La", "Mg", "Mg", "Mg", "La", "Mg", "La", "Mg", "Mg", "Mg", "La", "Mg", "La", "Mg", "Mg", "Mg", "La"], "cartesian_positions_angstrom": [[-4.664, -2.414, -15.649], [-6.235, -4.68, -14.297], [-3.087, -4.679, -14.295], [-7.772, -9.616, -14.008], [-1.554, -1.714, -13.49], [-4.658, -7.72, -13.399], [-7.765, -6.884, -12.839], [-4.658, -2.512, -12.746], [-6.182, -0.013, -11.26], [-3.14, -0.011, -11.261], [-3.134, -1.928, -11.256], [-6.186, -1.929, -11.253], [-3.124, -4.984, -11.25], [-6.196, -4.986, -11.25], [-6.232, -6.897, -11.262], [-3.089, -6.895, -11.261], [-4.661, -9.335, -10.384], [-1.554, -4.4, -10.359], [-1.554, -2.503, -10.341], [-4.66, -4.372, -10.329], [-7.767, -9.366, -10.309], [-4.659, -7.437, -10.303], [-7.766, -7.483, -10.257], [-4.659, -2.468, -10.209], [-1.554, -1.896, -8.559], [-1.554, 0.003, -8.535], [-7.766, -4.971, -8.521], [-4.66, -6.863, -8.531], [-4.66, -4.97, -8.501], [-4.66, 0.009, -8.494], [-7.765, -6.867, -8.51], [-4.66, -1.884, -8.476], [-3.117, -9.35, -7.638], [-6.203, -9.35, -7.638], [-3.103, -4.375, -7.636], [-6.217, -4.375, -7.636], [-3.093, -2.478, -7.606], [-6.226, -2.478, -7.606], [-6.208, -7.454, -7.608], [-3.111, -7.454, -7.608], [-3.105, -4.961, -5.819], [-3.107, -6.859, -5.836], [-6.213, -4.961, -5.819], [-6.21, -6.859, -5.836], [-3.109, -9.934, -5.82], [-6.216, -1.885, -5.835], [-6.209, -9.934, -5.82], [-3.102, -1.885, -5.835], [-4.659, -7.446, -4.931], [-4.659, -9.345, -4.931], [-7.765, -7.446, -4.931], [-7.765, -9.345, -4.931], [-1.553, -2.472, -4.931], [-1.553, -4.371, -4.931], [-4.659, -2.472, -4.931], [-4.659, -4.371, -4.931], [-1.553, -4.959, -3.138], [-7.765, -6.858, -3.138], [-4.659, -4.959, -3.138], [-4.659, -6.858, -3.138], [-7.765, -9.932, -3.138], [-4.659, -1.885, -3.138], [-4.659, -9.932, -3.138], [-1.553, -1.885, -3.138], [-3.106, -7.446, -2.242], [-3.106, -9.345, -2.242], [-6.212, -7.446, -2.242], [-6.212, -9.345, -2.242], [-6.212, -2.472, -2.242], [-6.212, -4.371, -2.242], [-3.106, -2.472, -2.242], [-3.106, -4.371, -2.242], [-6.212, -4.959, -0.448], [-6.212, -6.858, -0.448], [-3.106, -4.959, -0.448], [-3.106, -6.858, -0.448], [-6.212, -9.932, -0.448], [-3.106, -1.885, -0.448], [-3.106, -9.932, -0.448], [-6.212, -1.885, -0.448], [-7.765, -7.446, 0.448], [-7.765, -9.345, 0.448], [-4.659, -7.446, 0.448], [-4.659, -9.345, 0.448], [-4.659, -2.472, 0.448], [-4.659, -4.371, 0.448], [-1.553, -2.472, 0.448], [-1.553, -4.371, 0.448], [-4.659, -4.959, 2.242], [-4.659, -6.858, 2.242], [-1.553, -4.959, 2.242], [-7.765, -6.858, 2.242], [-4.659, -9.932, 2.242], [-1.553, -1.885, 2.242], [-7.765, -9.932, 2.242], [-4.659, -1.885, 2.242], [-6.212, -7.446, 3.138], [-6.212, -9.345, 3.138], [-3.106, -7.446, 3.138], [-3.106, -9.345, 3.138], [-3.106, -2.472, 3.138], [-3.106, -4.371, 3.138], [-6.212, -2.472, 3.138], [-6.212, -4.371, 3.138], [-3.106, -4.959, 4.931], [-3.106, -6.858, 4.931], [-6.212, -4.959, 4.931], [-6.212, -6.858, 4.931], [-3.106, -9.932, 4.931], [-6.212, -1.885, 4.931], [-6.212, -9.932, 4.931], [-3.106, -1.885, 4.931], [-4.662, -7.448, 5.82], [-4.663, -9.345, 5.84], [-7.761, -7.448, 5.82], [-7.761, -9.345, 5.84], [-1.553, -2.472, 5.818], [-1.552, -4.37, 5.831], [-4.658, -2.472, 5.818], [-4.661, -4.37, 5.831], [-4.662, -4.968, 7.598], [-7.759, -4.968, 7.598], [-1.565, 0.011, 7.616], [-4.645, 0.011, 7.615], [-4.655, -1.885, 7.634], [-1.555, -1.885, 7.634], [-7.754, -6.864, 7.64], [-4.667, -6.864, 7.64], [-3.106, -4.377, 8.49], [-3.105, -9.35, 8.497], [-6.211, -4.373, 8.515], [-3.104, -7.459, 8.497], [-6.21, -2.477, 8.5], [-3.104, -2.479, 8.513], [-6.21, -7.456, 8.541], [-6.212, -9.353, 8.572], [-3.104, -5.006, 10.226], [-6.21, 0.019, 10.241], [-6.209, -4.946, 10.282], [-3.104, -6.887, 10.309], [-6.21, -1.886, 10.337], [-3.104, -1.904, 10.345], [-3.104, -0.01, 10.363], [-6.208, -6.845, 10.393], [-1.577, -4.406, 11.229], [-4.633, -4.403, 11.229], [-1.545, -2.497, 11.238], [-4.663, -2.493, 11.24], [-7.796, -7.475, 11.268], [-7.788, -9.385, 11.286], [-4.624, -7.475, 11.272], [-4.635, -9.386, 11.284], [-3.106, -4.408, 12.766], [-6.216, 0.019, 12.817], [-6.211, -5.253, 13.325], [-6.218, -9.163, 13.577], [-3.115, -7.174, 14.004], [-4.699, -2.213, 14.278], [-1.516, -2.216, 14.282], [-3.112, -4.459, 15.64], [-3.109, -9.876, 16.433], [-7.744, -6.754, 16.636], [-4.691, -6.755, 16.636], [-3.108, -1.699, 16.784], [-6.213, -3.518, 17.178], [-6.217, -8.943, 18.06], [-3.115, -4.488, 19.136], [-1.556, -1.262, 19.411], [-6.216, -6.239, 19.413], [-4.66, -1.268, 19.416], [-3.11, -7.974, 19.679], [-6.217, -3.527, 20.747], [-6.221, -8.977, 21.635], [-4.688, -5.71, 22.179], [-6.217, -0.821, 22.04], [-7.749, -5.711, 22.181], [-3.111, -2.57, 22.434]]}, "structure_relaxed_in_r2scan": {"lattice_angstrom": [[-6.212, 0.0, 0.0], [-3.106, -9.947, 0.0], [-1.641, 4.172, 39.06]], "species": ["Mg", "Mg", "Mg", "Mg", "La", "La", "Mg", "Mg", "Al", "Al", "N", "N", "Al", "Al", "N", "N", "N", "N", "Al", "N", "N", "Al", "Al", "Al", "N", "Al", "Al", "N", "Al", "Al", "N", "N", "N", "N", "N", "N", "Al", "Al", "Al", "Al", "Al", "N", "Al", "N", "Al", "N", "Al", "N", "Al", "N", "Al", "N", "Al", "N", "Al", "N", "Al", "N", "Al", "N", "Al", "N", "Al", "N", "Al", "N", "Al", "N", "Al", "N", "Al", "N", "Al", "N", "Al", "N", "Al", "N", "Al", "N", "Al", "N", "Al", "N", "Al", "N", "Al", "N", "Al", "N", "Al", "N", "Al", "N", "Al", "N", "Al", "N", "Al", "N", "Al", "N", "Al", "N", "Al", "N", "Al", "N", "Al", "N", "Al", "N", "Al", "N", "Al", "N", "Al", "N", "Al", "N", "Al", "Al", "Al", "Al", "N", "N", "N", "N", "N", "N", "N", "Al", "Al", "Al", "Al", "N", "Al", "Al", "Al", "N", "N", "N", "Al", "N", "N", "N", "Al", "Al", "Al", "N", "Al", "N", "Mg", "Mg", "La", "La", "Mg", "Mg", "Mg", "Mg", "La", "Mg", "Mg", "Mg", "La", "Mg", "La", "Mg", "Mg", "Mg", "La", "Mg", "La", "Mg", "Mg", "Mg", "La"], "cartesian_positions_angstrom": [[-4.623, -2.363, -15.649], [-6.215, -4.666, -14.329], [-3.054, -4.67, -14.332], [-7.765, -9.622, -14.05], [-1.534, -1.752, -13.523], [-4.676, -7.741, -13.475], [-7.781, -6.851, -12.886], [-4.649, -2.532, -12.746], [-6.194, 0.006, -11.275], [-3.124, -0.001, -11.275], [-3.131, -1.909, -11.227], [-6.188, -1.904, -11.231], [-3.11, -4.963, -11.277], [-6.21, -4.958, -11.281], [-6.232, -6.874, -11.277], [-3.09, -6.876, -11.263], [-4.661, -9.328, -10.352], [-1.553, -4.388, -10.333], [-1.554, -2.495, -10.338], [-4.66, -4.357, -10.338], [-7.764, -9.359, -10.312], [-4.661, -7.427, -10.328], [-7.765, -7.472, -10.289], [-4.66, -2.45, -10.214], [-1.553, -1.888, -8.536], [-1.554, 0.012, -8.547], [-7.765, -4.967, -8.535], [-4.661, -6.854, -8.532], [-4.66, -4.961, -8.531], [-4.659, 0.018, -8.512], [-7.765, -6.865, -8.514], [-4.66, -1.876, -8.464], [-3.113, -9.344, -7.629], [-6.205, -9.345, -7.629], [-3.105, -4.374, -7.632], [-6.213, -4.373, -7.631], [-3.093, -2.475, -7.611], [-6.225, -2.475, -7.611], [-6.208, -7.448, -7.622], [-3.111, -7.448, -7.624], [-3.106, -4.96, -5.831], [-3.107, -6.858, -5.833], [-6.212, -4.96, -5.831], [-6.211, -6.858, -5.832], [-3.108, -9.932, -5.83], [-6.216, -1.884, -5.826], [-6.21, -9.932, -5.83], [-3.102, -1.884, -5.826], [-4.659, -7.446, -4.931], [-4.659, -9.345, -4.931], [-7.765, -7.446, -4.931], [-7.765, -9.345, -4.931], [-1.553, -2.472, -4.931], [-1.553, -4.371, -4.931], [-4.659, -2.472, -4.931], [-4.659, -4.371, -4.931], [-1.553, -4.959, -3.138], [-7.765, -6.858, -3.138], [-4.659, -4.959, -3.138], [-4.659, -6.858, -3.138], [-7.765, -9.932, -3.138], [-4.659, -1.885, -3.138], [-4.659, -9.932, -3.138], [-1.553, -1.885, -3.138], [-3.106, -7.446, -2.242], [-3.106, -9.345, -2.242], [-6.212, -7.446, -2.242], [-6.212, -9.345, -2.242], [-6.212, -2.472, -2.242], [-6.212, -4.371, -2.242], [-3.106, -2.472, -2.242], [-3.106, -4.371, -2.242], [-6.212, -4.959, -0.448], [-6.212, -6.858, -0.448], [-3.106, -4.959, -0.448], [-3.106, -6.858, -0.448], [-6.212, -9.932, -0.448], [-3.106, -1.885, -0.448], [-3.106, -9.932, -0.448], [-6.212, -1.885, -0.448], [-7.765, -7.446, 0.448], [-7.765, -9.345, 0.448], [-4.659, -7.446, 0.448], [-4.659, -9.345, 0.448], [-4.659, -2.472, 0.448], [-4.659, -4.371, 0.448], [-1.553, -2.472, 0.448], [-1.553, -4.371, 0.448], [-4.659, -4.959, 2.242], [-4.659, -6.858, 2.242], [-1.553, -4.959, 2.242], [-7.765, -6.858, 2.242], [-4.659, -9.932, 2.242], [-1.553, -1.885, 2.242], [-7.765, -9.932, 2.242], [-4.659, -1.885, 2.242], [-6.212, -7.446, 3.138], [-6.212, -9.345, 3.138], [-3.106, -7.446, 3.138], [-3.106, -9.345, 3.138], [-3.106, -2.472, 3.138], [-3.106, -4.371, 3.138], [-6.212, -2.472, 3.138], [-6.212, -4.371, 3.138], [-3.106, -4.959, 4.931], [-3.106, -6.858, 4.931], [-6.212, -4.959, 4.931], [-6.212, -6.858, 4.931], [-3.106, -9.932, 4.931], [-6.212, -1.885, 4.931], [-6.212, -9.932, 4.931], [-3.106, -1.885, 4.931], [-4.661, -7.446, 5.83], [-4.662, -9.343, 5.83], [-7.762, -7.446, 5.83], [-7.761, -9.343, 5.831], [-1.554, -2.47, 5.83], [-1.552, -4.368, 5.822], [-4.658, -2.469, 5.83], [-4.66, -4.368, 5.822], [-4.662, -4.957, 7.607], [-7.759, -4.957, 7.607], [-1.564, 0.018, 7.622], [-4.646, 0.019, 7.623], [-4.654, -1.878, 7.628], [-1.556, -1.878, 7.628], [-7.757, -6.854, 7.628], [-4.665, -6.854, 7.628], [-3.105, -4.365, 8.484], [-3.106, -9.335, 8.488], [-6.211, -4.358, 8.504], [-3.105, -7.445, 8.51], [-6.211, -2.462, 8.517], [-3.105, -2.465, 8.536], [-6.211, -7.444, 8.548], [-6.21, -9.343, 8.554], [-3.103, -4.983, 10.239], [-6.211, 0.051, 10.255], [-6.209, -4.932, 10.288], [-3.104, -6.868, 10.303], [-6.211, -1.856, 10.315], [-3.104, -1.884, 10.344], [-3.104, 0.011, 10.37], [-6.209, -6.829, 10.351], [-1.571, -4.378, 11.212], [-4.635, -4.376, 11.214], [-1.533, -2.467, 11.261], [-4.675, -2.465, 11.26], [-7.782, -7.439, 11.282], [-7.784, -9.347, 11.264], [-4.636, -7.435, 11.279], [-4.635, -9.348, 11.278], [-3.102, -4.371, 12.773], [-6.179, 0.008, 12.844], [-6.213, -5.207, 13.388], [-6.176, -9.135, 13.601], [-3.087, -7.132, 14.04], [-4.722, -2.199, 14.306], [-1.497, -2.201, 14.301], [-3.114, -4.455, 15.645], [-3.146, -9.85, 16.48], [-7.759, -6.758, 16.722], [-4.697, -6.754, 16.703], [-3.122, -1.696, 16.832], [-6.211, -3.505, 17.233], [-6.239, -8.966, 18.17], [-3.169, -4.564, 19.176], [-1.586, -1.314, 19.516], [-6.241, -6.287, 19.516], [-4.69, -1.314, 19.515], [-3.095, -8.017, 19.869], [-6.247, -3.612, 20.855], [-6.275, -9.072, 21.793], [-4.722, -5.821, 22.323], [-6.264, -0.937, 22.187], [-7.784, -5.824, 22.351], [-3.132, -2.708, 22.564]]}}], "run_times": ["structure search with the learned potential PET-MAD (177 atoms): 713 s on 16 vCPUs (AMD EPYC).", "r²SCAN relaxation in our DFT code (177 atoms): 270 s on 16 vCPUs (AMD EPYC).", "r²SCAN single point in our DFT code (177 atoms): 407 s on 16 vCPUs (AMD EPYC)."]}